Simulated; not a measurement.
{"formula": "NaBaInS3", "space_group": "Cmcm", "property": "refractive index and optical absorption", "method": {"name": "r²SCAN+rVV10 by independent particles, moved to HSE06's gap, without excitons, local fields, phonons or spin–orbit coupling", "program": "dft", "known_error": "In our tests on 54 crystals with direct gaps over 1.2 eV, it missed the refractive index measured below the gap by 3% on average, while Abbe numbers were about a quarter too high, and absorption near the edge was often only half the measured."}, "notes": ["The onsets share the error of HSE06's gap. In our tests on 150 semiconductors to which it gave 1 to 4 eV, HSE06 missed the measured gap by 0.3 eV on average, and was up to about 1 eV too narrow in ionic ones.", "Coordinates of k are in the reciprocal axes of the conventional cell.", "The remaining notes are on the crystal's structure and ground state.", "The gap in r²SCAN+rVV10 is typically 20 to 30% too narrow, by our tests."], "structure": {"cell": {"a": 4.156, "b": 14.119, "c": 10.381}, "sites": [["Na", "4a", 0, 0, 0], ["Ba", "4c", 0, 0.256, 0.25], ["In", "4c", 0, 0.5352, 0.25], ["S", "4c", 0, 0.9303, 0.25], ["S", "8f", 0, 0.3593, 0.5668]], "relaxed_in": "r²SCAN+rVV10", "starting_structure": "a calculated one from the Alexandria database"}, "values": {"refractive_index_at_long_wavelengths": 2.22, "electronic_permittivity": 4.94, "refractive_index_at_589_nm": 2.34, "refractive_index_at_589_nm_by_polarisation": {"along a": 2.35, "along b": 2.36, "along c": 2.32}, "birefringence_at_long_wavelengths": 0.039, "birefringence_at_589_nm": 0.037, "abbe_number": null, "onset_of_direct_absorption_at_1_per_μm_eV": 2.74, "onset_above_band_gap_eV": 0.12, "onset_of_direct_absorption_at_10_per_μm_eV": 4.29, "direct_absorption_at_589_nm_per_μm": 0, "efficiency_of_an_ideal_solar_cell_0.5_μm_thick_by_direct_absorption_percent": 7.7}, "ground_state": {"method": "r²SCAN+rVV10", "program": "dft", "energy_above_hull_meV_per_atom": 72, "magnetic_order": "none"}, "notes_on_the_results": {"notes": ["Every transition is moved up by 0.61 eV, which makes the least direct gap 2.67 eV, as in HSE06. The band gap in HSE06 is 2.61 eV, and without phonons nothing is absorbed between the two.", "The transition across r²SCAN+rVV10's least direct gap, at the zone-boundary point k = (0, 1, 0), is forbidden or nearly so: its Kane energy 2|p|²/m is under 0.01 eV. The first transition at that point whose mean Kane energy is 1 eV or more lies 1.20 eV higher.", "Some polarisation reaches 1 per μm at 2.72 eV, and at 3.00 eV all of them do, a spread of 0.27 eV. By axis, it is first reached at 2.72 eV along a, 3.00 eV along b and 2.73 eV along c.", "Up to 10 eV, the mean ε₂, smoothed by 0.1 eV, has a peak of 8.3 at 6.8 eV.", "The mean index rises by 0.1227 from 656 to 486 nm, for an Abbe number of 11.0, which doesn't count, since the crystal absorbs at or near those wavelengths.", "Sunlight (AM1.5G) offers 4.9 mA/cm² above the band gap of 2.61 eV, of which a film 500 nm thick on a mirror, with no reflection at its front, absorbs 3.6 by direct transitions. With only the radiative loss of a perfect absorber with that gap, a film's efficiency would be 7.7%."]}, "run_times": {"this_property": ["HSE06 single point (12 atoms, 48 k-points): 14 s on 16 vCPUs (Intel Xeon).", "r²SCAN+rVV10 single point with independent-particle optics (12 atoms, 81 k-points, 116 bands, k·p interpolation between the k-points): 97 s on 4 vCPUs (Intel Xeon).", "r²SCAN+rVV10 single point with independent-particle optics (12 atoms, 81 k-points, 1 k-point for the optics, 32 empty bands): 46 s on 4 vCPUs (Intel Xeon).", "Together these used 13 vCPU-minutes."]}}